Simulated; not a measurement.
{"formula": "Sr3Fe2O5", "space_group": "Cmmm", "property": "magnetic ordering temperature, exchange couplings and magnons", "method": {"name": "r²SCAN linear response, with a classical Monte Carlo", "program": "The DFT code and UppASD 6.0.2"}, "notes": ["The spins are turned slightly, with all the electrons free to relax, and the energy is mapped on E = −Σ J e·e over pairs of unit vectors, so a positive J favours parallel spins.", "The response leaves out the U with which the crystal was relaxed.", "The Curie–Weiss temperature is much rougher than an ordering temperature, and can have the wrong sign where couplings compete.", "A coupling's neighbours are the number of such pairs that an atom of its first site has, on average.", "With the same couplings, quantum spins S would have mean-field and Curie–Weiss temperatures (S + 1)/S times as large as these classical ones.", "An element's sites are numbered as they come in the structure.", "The remaining notes are on the crystal's structure and ground state.", "A real form can lie above another if it is made at high pressure or temperature. DFT can also misrank two forms, as r²SCAN puts rutile above anatase, and hcp Co above bcc.", "In our tests on oxides, the gap in r²SCAN with a U missed measured ones by 0.5 eV on average, and was about as often too wide as too narrow.", "r²SCAN+U can choose the wrong magnetic order, or give one to a crystal that really has none."], "caution": "Some of these results are doubtful; see the notes after them.", "values": {"neel_temperature_K": 244, "mean_field_temperature_K": 485, "curie_weiss_temperature_K": -395, "model_keeps_the_order": true, "magnon_bandwidth_meV": 67, "fastest_magnon_speed_km_per_s": 31, "mean_spins_with_what_they_induce_μB": {"Fe": 3.9}, "chief_couplings": [{"pair": "Fe–Fe", "distance_Å": 3.36, "neighbours": 2, "spins": "opposed", "J_meV": -10.0}, {"pair": "Fe–Fe", "distance_Å": 4.03, "neighbours": 1, "spins": "opposed", "J_meV": -25.3}, {"pair": "Fe–Fe", "distance_Å": 4.05, "neighbours": 2, "spins": "opposed", "J_meV": -34.8}, {"pair": "Fe–Fe", "distance_Å": 5.26, "neighbours": 6, "spins": "parallel", "J_meV": 1.6}, {"pair": "Fe–Fe", "distance_Å": 5.71, "neighbours": 2, "spins": "parallel", "J_meV": 1.0}, {"pair": "Fe–Fe", "distance_Å": 6.72, "neighbours": 4, "spins": "25% opposed", "J_meV": -0.4}]}, "structure": {"cell": {"a": 4.047, "b": 20.872, "c": 3.361}, "sites": [["Sr", "2a", 0, 0, 0], ["Sr", "4i", 0, 0.1878, 0], ["Fe", "4j", 0, 0.4035, 0.5], ["O", "2c", 0.5, 0, 0.5], ["O", "4j", 0, 0.0958, 0.5], ["O", "4j", 0, 0.3083, 0.5]], "relaxed_in": "r²SCAN+U (U = 2.5 eV on Fe)", "starting_structure": "a calculated one from the Materials Project"}, "ground_state": {"method": "r²SCAN+U", "program": "dft", "energy_above_hull_meV_per_atom": 88, "magnetic_order": "antiferromagnetic"}, "notes_on_the_results": {"notes": ["In this calculation it is an insulator. The moment on O3 (0.13 μB) counts as induced, and not as a spin. Induced moments are by Hirshfeld's partitioning.", "All of one atom's couplings add up to: Fe +125 meV. In such a sum each counts as positive where it favours this order. The model fades them out between 7 and 14 Å, and each sum is of the faded ones, though the chief couplings are given whole. In the model, parallel spins lie 114 meV per spin above this order, with the structure held.", "This order isn't quite stable in the model, but cooling it in UppASD finds nothing that is lower by a thousandth of its energy.", "In one direction its order has next to no stiffness, since its layers or chains are hardly coupled or since couplings cancel, and a lone layer or chain of such spins never quite orders. So the Monte Carlo's figure is only an estimate: the temperature at which the order spreads across the finite sample that was simulated, or across one of its layers. Whether and where the real crystal orders would depend on its anisotropy and on quantum fluctuations, which are left out.", "The magnons are from linear spin-wave theory without anisotropy. The long waves' speed in the slowest direction couldn't be settled.", "The response is on a k-mesh of 75 points, with a smearing of 0.05 eV.", "For Cr, Mn, Fe and Ni, r²SCAN's couplings are usually too strong (judging by Alaei et al., arXiv:2504.15764). Classical spins order too low, which partly hides that in the temperature.", "The remaining notes are on the crystal's structure and ground state.", "Another structure of this formula, one from the Materials Project in space group Immm, lies 73 meV per atom below the crystal.", "The lowest calculated mixture of competing phases rests on the fitted energy of Fe, with which that metal's compounds are usually off by 0.1 eV for each of its atoms, and seldom by over 0.3. Alloys and other metal-rich compounds of Fe are left out in r²SCAN+U, and one of them might lower the mixture."]}, "run_times": {"this_property": ["r²SCAN single point (20 atoms, 50 k-points, spin-polarised, light settings): 9 s on 16 vCPUs (AMD EPYC).", "r²SCAN single point with exchange couplings (20 atoms, 75 k-points, spin-polarised): 2.5 min on 16 vCPUs (Intel Xeon).", "UppASD, classical Heisenberg Monte Carlo temperature scan with the model's ground state and spin waves (4 spins and 330 couplings per cell, supercells of some thousands of spins): 3.8 min on 2 vCPUs (AMD EPYC).", "Together these used 49 vCPU-minutes."]}}